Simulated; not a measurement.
{"what": "One Ar atom of 50 eV hits a rearranged form of amorphous Si₃N₄ with F and NH, along the normal, as an ion from a plasma would", "aimed_at": "a point 0.1 Å from the highest Si atom", "series": "Other records change one of the energy, the projectile, the angle, the aim and the surface.", "method": "Born–Oppenheimer dynamics on r²SCAN forces from plane-wave PAW DFT in VASP, at a cutoff of 400 eV, with the PAW files Si_GW, N_GW_new, H_GW, F_GW_new and Ar_GW, the Γ point, Gaussian smearing of 0.08 eV and no dipole correction. Our script moved the atoms by velocity Verlet, with a varying time step. The slab was relaxed in r²SCAN, to forces of 0.02 eV/Å, and starts at rest, with no thermal or zero-point motion. The Ar arrives as a neutral atom with 50 eV far from the surface, and stands for an ion that has been neutralised on its way in. The atoms at the slab's back are on weak springs, with friction and a mass of at least 16 daltons, so that they take up the shock as a deep solid would. Atoms over 6.1 Å to the side of the first contact have a weaker friction, which takes up what would have spread sideways, unless the projectile has touched them or they're off their sites. Spin-polarised states are tried as atoms come loose. They're also tried every 70 steps while a bond is broken. From 195 fs on, up to 32 more trials come every four steps while a recoil of B, C, N, O, S, Se, Mo or W that has been torn from its bonds has no moment, or has come back with a high spin (when a lower one is tried), and up to 20 of them every ten steps while a bond is broken and there's no spin. A torn recoil counts as loose. If a trial's state is lower, and the atom or group that gains the moment is loose, that gets the difference back as motion, having been pulled back by too high a state. Otherwise the difference is lost. Whatever comes clear of the slab is taken out of the cell, and its energy is corrected for the rest of its way by calculating it and the slab apart. The run ends 60 fs after the last atom had 1 eV or was on its way out, or at a limit of time or steps. It goes on for up to 510 fs after the hardest collision while a halogen, or a projectile heavier than He, is driven in and most of the energy is potential, since it may then rebound. If a bond has changed, an atom other than H is over 2 Å from its place, or the slab has gained or lost an atom, it's then relaxed with its back held, which is a sudden quench. In the energy's account and the table of steps, what can't get away counts as it was when taken out.", "surface": "The slab was cut from a glass that learned NEP potentials quenched from the melt, and that r²SCAN+rVV10 relaxed to zero stress. Its lower part is held, and the cut bonds there are capped with H. The learned PET-MAD-S 1.6 annealed both the glass and the slab's top, and r²SCAN+rVV10 then chose among several forms. This is one patch of 1.2 nm² of one glass, whose sites differ from each other and from other patches'. Its top has tetrahedra that share an edge, which may be unusually reactive. All that, and any count in its name, describes the surface as it was first made. A further search with nothing added, on learned potentials and then in DFT, found a rearranged form, which is the start here. Its energy against the first, in eV a cell, is -0.44 in r²SCAN+rVV10, -0.82 in RPBE and -0.46 in rev-vdW-DF2. Back bonds broken: 2 Si–N. New ones: 2 Si–N. Pairs of tetrahedra that share an edge, which may be unusually reactive: 6, against 5 at first. A real surface needn't have this form. For this impact it was repeated sideways, to 2 times the area. The cell is Si₆₂N₈₂F₁₀H₃₆, over 233 Å², and 8.8 Å thick. Here only 54 atoms count as its back, and the rest are free.", "known_errors": "This is one trajectory, and no yield or mean. The first collision changes smoothly with the aim and the energy, but what leaves and what damage stays can change wholly with a shift of a few tenths of an Å, as a real surface's vibrations would bring. The surface is undamaged, where one under a plasma is soon disordered. The electrons stay in their ground state, so an ion's neutralisation energy and any heating of the electrons are left out. Along the part of its path that lies no more than 1 Å outside the slab, Lindhard and Scharff's formula puts the projectile's loss to them at 1.2 eV (2% of its energy), which is only a rough guide for so slow an atom, and ignores the slab's gap, which should lessen it. The usual cells' sizes and frictions were tested with the learned potential NEP89 and a ZBL repulsion, on 780 impacts of Ar at 25 to 75 eV on 13 surfaces, against cells of about 800 to 1,500 atoms, which for the amorphous ones were wider but no deeper. The projectile's fate was the same in 97%, and the energy that it kept differed by a mean 0.4% of the impact's. Where either cell lost an atom off its top, both lost as many in about 70%. The counts of broken bonds differed by 28% of their mean. This sort of impact hasn't been checked against measurements.", "doubts": ["Some of these results are doubtful; see the notes after them."], "depths": "Depths count down from the host's top, which is the highest atom of its own elements in the slab at rest, outside any loose molecule, and are negative above that. Bonds are judged by distance.", "first_atoms_near_the_line_of_flight_in_r²SCAN": [{"atom": "F", "depth_Å": -0.63, "off_the_line_by_Å": 0.69, "bonded_to": "1 Si", "its_shortest_bond_Å": 1.59, "Bader_charge_e": -0.84}, {"atom": "Si", "depth_Å": 0.82, "off_the_line_by_Å": 0.1, "bonded_to": "3 N and 1 F", "its_shortest_bond_Å": 1.59, "Bader_charge_e": 3.11}, {"atom": "N", "depth_Å": 0.68, "off_the_line_by_Å": 1.72, "bonded_to": "3 Si", "its_shortest_bond_Å": 1.72, "Bader_charge_e": -2.3}, {"atom": "N", "depth_Å": 1.51, "off_the_line_by_Å": 1.53, "bonded_to": "3 Si", "its_shortest_bond_Å": 1.74, "Bader_charge_e": -2.3}], "outcome_in_r²SCAN": "The Ar is reflected, and keeps 3.38 eV (6.8% of its energy). Knocked clear, but too slow to get away: F. Once relaxed, atoms of the slab that have moved by over 1 Å: 2 Si and 1 F (the deepest began 2.1 Å beneath the host's top). The furthest move is 4.74 Å. Bonds between its remaining atoms that are broken: 2 Si–N and 1 Si–F. New ones: 2 Si–N and 1 Si–F (1.60 to 2.10 Å).", "the_trajectory_in_r²SCAN": {"fs": 354, "steps": 374, "the_projectile's_greatest_depth_Å": -0.04, "its_closest_approaches_Å": {"F": 1.43, "N": 1.84, "Si": 1.78}, "falls_to_a_lower_electronic_state": ["0.10 eV at 53 fs", "0.02 eV at 119 fs, of which 0.02 went back into motion"], "what_came_clear": [{"what": "Ar", "through": "the top", "clear_after_fs": 134, "kinetic_energy_far_away_eV": 3.38, "degrees_from_the_normal": 52, "turned_by_degrees": 128, "cost_of_the_rest_of_its_way_when_taken_out_eV": 0.02}, {"what": "F", "through": "the top", "clear_after_fs": 294, "from_depths_Å": [0.7], "lacks_along_the_normal_to_get_away_eV": 0.46, "kinetic_energy_sideways_eV": 0.13, "cost_of_the_rest_of_its_way_when_taken_out_eV": 0.7}], "greatest_kinetic_energy_of_one_of_the_slab's_atoms_eV": {"Si": {"in_the_trajectory": 4.19, "from_a_head-on_collision_of_two_free_atoms": 48.48}, "N": {"in_the_trajectory": 3.43, "from_a_head-on_collision_of_two_free_atoms": 38.44}, "F": {"in_the_trajectory": 23.92, "from_a_head-on_collision_of_two_free_atoms": 43.68}, "H": {"in_the_trajectory": 0.64, "from_a_head-on_collision_of_two_free_atoms": 4.8}}, "where_the_energy_is_at_the_end_eV": {"the_motion_of_all_that_left": 3.75, "the_motion_of_all_that_stayed": 9.93, "potential_energy": 16.59, "taken_up_by_friction": 19.92, "lost_in_changes_of_electronic_state": 0.1, "lost_by_the_total's_error": -0.28}, "some_steps": {"columns": ["fs", "the projectile's depth, Å", "its kinetic energy, eV", "its nearest atom, Å", "the slab's kinetic energy, eV", "the potential energy, eV"], "rows": [[0.8, -3.77, 50.01, "F 3.21", 0.0, -0.01], [5.0, -3.12, 49.86, "F 2.58", 0.0, 0.14], [9.2, -2.47, 48.03, "F 1.97", 0.04, 1.92], [13.7, -1.83, 36.82, "F 1.49", 2.15, 11.06], [15.7, -1.58, 28.96, "F 1.43", 6.66, 14.45], [20.0, -1.14, 19.81, "F 1.71", 21.6, 8.53], [26.8, -0.62, 13.25, "Si 1.79", 24.68, 12.06], [38.3, -0.14, 4.17, "N 1.98", 25.93, 19.91], [68.3, -0.27, 3.52, "F 2.46", 15.77, 30.39], [83.2, -0.59, 3.23, "F 2.30", 16.52, 28.92], [98.5, -0.96, 3.32, "F 2.60", 16.23, 28.07], [129.4, -1.74, 3.41, "F 3.53", 14.36, 28.01], [169.4, null, null, null, 12.95, 26.76], [330.8, null, null, null, 10.26, 17.55]]}}, "the_hardest_collision": {"about": "The step with the greatest force on the projectile, before anything had left. Its potential energy counts from the slab at rest and the projectile far away, and is a single point in each method on r²SCAN's structures.", "fs": 15.7, "depth_Å": -1.58, "nearest_atom": "F", "distance_Å": 1.43, "r²SCAN_force_eV_per_Å": 42.8, "the_projectile's_kinetic_energy_eV": 28.96, "potential_energy_eV": {"r²SCAN": 14.45, "r²SCAN+rVV10": 14.33, "PBEsol": 13.79, "RPBE": 14.72}, "the_methods'_spread": "0.93 eV, which is 2% of the impact's energy"}, "afterwards": {"about": "The slab was relaxed in r²SCAN to forces of 0.07 eV/Å, which can leave a few tenths of an eV of strain. The lasting energy is that of this slab, and of each atom or group that was taken out, relaxed and at rest, over the untouched slab's and the free projectile's. The other methods' are single points on r²SCAN's structures.", "lasting_energy_eV (negative is downhill)": {"r²SCAN+rVV10": 9.24, "PBEsol": 9.15, "RPBE": 8.25}, "methods_on_its_sign": "they agree", "starting_places_with_no_like_atom_within_1_Å": "2 Si and 2 F", "net_moment_before_and_after_μB": [0.0, 1.0], "the_furthest_moves_of_over_1_Å": ["F from -0.57 0.39 0.63 to -1.83 4.95 0.46", "Si from -2.51 1.27 -2.09 to -1.88 0.88 -3.02", "Si from -1.42 6.89 -1.37 to -1.51 6.06 -0.65"]}, "starting_structure": {"about": "36 atoms at and beneath the first contact, relaxed in r²SCAN. All places are in Cartesian Å, with x and y from the aim, and z from the host's top. The line of flight crosses x = y = 0 at z = -0.82.", "cell": [[-10.136, 10.854, 0.0], [-11.321, -10.854, 0.0], [0.0, 0.0, 22.8]], "r²SCAN_gap_on_these_k-points_eV": 4.48, "atoms": ["H -0.74 -4.56 0.65", "F -0.57 0.39 0.63", "F 4.21 -1.26 0.61", "N -0.95 -3.81 0.00", "F 0.01 3.48 -0.33", "H -4.29 -0.76 -0.58", "N 0.83 -1.51 -0.68", "F -3.28 1.60 -0.72", "H -3.97 -2.93 -0.75", "Si -0.09 -0.03 -0.82", "Si 4.26 -1.42 -0.97", "H -3.44 3.72 -0.99", "Si 0.14 -3.04 -1.05", "N -4.80 -1.24 -1.32", "Si -2.01 -3.96 -1.37", "N 3.33 -2.83 -1.45", "N 0.87 1.25 -1.51", "H 3.93 2.52 -1.72", "N 3.14 -0.34 -1.73", "Si 0.15 2.81 -1.78", "N -1.55 -0.13 -1.82", "Si 2.08 -1.66 -1.86", "N 1.16 -4.24 -1.93", "Si -2.51 1.27 -2.09", "N -1.12 -2.73 -2.20", "N -1.48 2.64 -2.41", "Si 2.34 0.97 -2.44", "N 3.35 2.30 -2.53", "N 1.06 3.92 -2.77", "Si -1.52 -1.33 -3.12", "N -3.85 0.73 -3.13", "N 1.21 -1.76 -3.31", "N -3.04 -1.89 -3.71", "N 1.73 0.82 -4.09", "N -0.88 -0.31 -4.52", "Si 0.84 -0.61 -4.52"]}, "notes_on_the_results": {"doubts": ["The F that was too slow to get away was taken out all the same, so the slab afterwards lacks it."]}, "run_times": ["r²SCAN relaxation in VASP, 2 runs (190 atoms): 3,212 to 3,741 s each on 32 vCPUs (AMD EPYC, Intel Xeon).", "single points of a free atom or molecule in VASP, in several spin states (r²SCAN), 2 runs (1 atoms): 32 to 80 s each on 16 vCPUs (AMD EPYC).", "a leg of a r²SCAN trajectory in VASP, 25 runs (191 atoms): 6,760 to 11,019 s each on 32 vCPUs (AMD EPYC, Intel Xeon).", "r²SCAN relaxation in VASP, after an impact (189 atoms): 9,347 s on 32 vCPUs (AMD EPYC).", "single points in VASP (r²SCAN, r²SCAN+rVV10, PBEsol, RPBE), 3 runs (189 to 191 atoms): 456 to 674 s each on 32 vCPUs (AMD EPYC, Intel Xeon).", "single points of a free atom or molecule in VASP, in several spin states (r²SCAN, r²SCAN+rVV10, PBEsol, RPBE), 2 runs (1 atoms): 54 to 267 s each on 16 vCPUs (AMD EPYC).", "r²SCAN single point in VASP, with Bader's charges by critic2 (190 atoms): 361 s on 32 vCPUs (AMD EPYC)."]}